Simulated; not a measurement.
{"formula": "Ba3Sb2", "space_group": "I-42d", "property": "Mössbauer parameters", "of": {"nucleus": "121Sb"}, "method": {"name": "r²SCAN+rVV10", "program": "dft", "known_error": "In our tests its isomer shifts missed 16 measured ones by 0.5 mm/s on average, and its quadrupole couplings missed 83 measured ones of various elements, three of them Sb's, by 10% in the median."}, "notes": ["The parameters are for atoms at rest. Velocities are for the γ ray of 37.13 keV. The coupling is eQVzz, for the ground level's tabulated quadrupole moment Q of −543 mb (Stone, IAEA, INDC(NDS)-0833, 2021). A site's number counts its element's sites in the structure's order.", "The isomer shift is against InSb, from the density at the nucleus by a straight line that is fitted to the measured shifts of 16 sites. In our tests that line put InSb itself at +0.47 mm/s, and not at zero. How well it ranks similar crystals hasn't been tested.", "Spin–orbit coupling is left out, which can move the gradients at and beside Sb. In our tests it moved some heavy elements' by next to nothing, and Bi's in Bi₂Se₃ by over half.", "Where the asymmetry is near 1, the signs and Vzz's axis say little.", "The remaining notes are on the crystal's structure and ground state.", "The ground state's band edges weren't searched for again with spin–orbit coupling, so its gap with that may be too wide. The ground state's two gaps alone don't show whether spin–orbit coupling has inverted the bands.", "With spin–orbit coupling a gap in r²SCAN+rVV10 is usually too narrow, unless the bands are inverted, so it needn't be nearer the real one than the gap without."], "caution": "Some of these results are doubtful; see the notes after them.", "values": {"sites": {"Sb1": {"isomer_shift_mm_per_s": 1.16, "quadrupole_coupling_mm_per_s": -2.74, "Vzz_1e21_V_per_m2": 6.25, "asymmetry": 0.12, "Vzz_axis": "along c"}, "Sb2": {"isomer_shift_mm_per_s": 1.04, "quadrupole_coupling_mm_per_s": 2.91, "Vzz_1e21_V_per_m2": 6.63, "asymmetry": 0.99}, "Sb3": {"isomer_shift_mm_per_s": 1.12, "quadrupole_coupling_mm_per_s": -3.71, "Vzz_1e21_V_per_m2": 8.46, "asymmetry": 0.57, "Vzz_axis": "at 75° to its shortest bond (to Ba)"}}, "mean_isomer_shift_mm_per_s": 1.11}, "structure": {"cell": {"a": 10.502, "c": 31.499}, "sites": [["Ba", "16e", 0.0685, 0.1814, 0.0663], ["Ba", "16e", 0.0729, 0.1866, 0.3921], ["Ba", "16e", 0.0841, 0.1584, 0.7326], ["Sb", "8c", 0, 0, 0.1654], ["Sb", "8d", 0.3794, 0.25, 0.125], ["Sb", "16e", 0.1403, 0.2425, 0.2885]], "relaxed_in": "r²SCAN+rVV10", "starting_structure": "a guess, made by putting other elements into another crystal's structure, and relaxing or resizing it with learned potentials"}, "ground_state": {"method": "r²SCAN+rVV10", "program": "dft", "energy_above_hull_meV_per_atom": 0, "magnetic_order": "none"}, "notes_on_the_results": {"notes": ["At Sb2 the asymmetry is so near 1 that the quadrupole coupling and Vzz have no sign.", "By Löwdin's projections, Sb1's valence shell holds 1.52 s and 3.98 p electrons, of which the p orbital along the axis of Vzz holds 1.31 electrons, and the two across it 1.34 each on average; Sb2's valence shell holds 1.55 s and 4.02 p electrons, of which the p orbital along the axis of Vzz holds 1.35 electrons, and the two across it 1.33 each on average; Sb3's valence shell holds 1.53 s and 3.97 p electrons, of which the p orbital along the axis of Vzz holds 1.32 electrons, and the two across it 1.33 each on average. These counts move charge from anions to cations, so they compare only between sites with like neighbours, and to about 0.03 electron. In our tests an imbalance of under 0.2 electron followed the gradient poorly. In a few test crystals an s electron was worth about −19 mm/s of shift, and a p electron +1.", "The remaining notes are on the crystal's structure and ground state.", "In r²SCAN+rVV10, a gap as narrow as this crystal's is often half the real one, or less."]}, "run_times": {"this_property": ["r²SCAN+rVV10 single point with electric field gradients (40 atoms, 32 k-points): 99 s on 16 vCPUs (Intel Xeon).", "r²SCAN+rVV10 single point (40 atoms, 32 k-points): 72 s on 16 vCPUs (AMD EPYC).", "Together these used 46 vCPU-minutes."]}}